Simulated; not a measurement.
{"formula": "RbNaInBr3", "space_group": "P2_1/m", "property": "refractive index and optical absorption", "method": {"name": "r²SCAN+rVV10 by independent particles, moved to HSE06's gap, without excitons, local fields, phonons or spin–orbit coupling", "program": "dft", "known_error": "In our tests on 54 crystals with direct gaps over 1.2 eV, it missed the refractive index measured below the gap by 3% on average, while Abbe numbers were about a quarter too high, and absorption near the edge was often only half the measured."}, "notes": ["The onsets share the error of HSE06's gap. In our tests on 31 oxides and halides of Zn, Cd, Ga, In, Ge, Sn or Sb, HSE06's gap was nearly always narrower than the measured one, by 0.55 eV on average.", "Coordinates of k are in the reciprocal axes of the conventional cell.", "The remaining notes are on the crystal's structure and ground state.", "The gap of a halide in r²SCAN+rVV10 is typically 25 to 35% too narrow, by our tests."], "values": {"refractive_index_at_long_wavelengths": 1.79, "electronic_permittivity": 3.22, "refractive_index_at_589_nm": 1.86, "refractive_index_at_589_nm_by_polarisation": {"at 27° from c": 1.83, "along b": 1.87, "at 32° from a": 1.88}, "birefringence_at_long_wavelengths": 0.034, "birefringence_at_589_nm": 0.046, "abbe_number": 16, "onset_of_direct_absorption_at_1_per_μm_eV": 3.98, "onset_above_band_gap_eV": 0.28, "onset_of_direct_absorption_at_10_per_μm_eV": 4.19, "direct_absorption_at_589_nm_per_μm": 0, "efficiency_of_an_ideal_solar_cell_0.5_μm_thick_by_direct_absorption_percent": 0.2}, "structure": {"cell": {"a": 9.564, "b": 4.521, "c": 10.558, "beta": 95.07}, "sites": [["Rb", "2e", 0.1466, 0.25, 0.1868], ["Na", "2e", 0.1359, 0.25, 0.596], ["In", "2e", 0.626, 0.25, 0.1696], ["Br", "2e", 0.1295, 0.25, 0.8618], ["Br", "2e", 0.6101, 0.25, 0.8956], ["Br", "2e", 0.8311, 0.25, 0.5565]], "relaxed_in": "r²SCAN+rVV10", "starting_structure": "a calculated one from the Alexandria database"}, "ground_state": {"method": "r²SCAN+rVV10", "program": "dft", "energy_above_hull_meV_per_atom": 87, "magnetic_order": "none"}, "notes_on_the_results": {"notes": ["Every transition is moved up by 0.45 eV, which makes the least direct gap 3.74 eV, as in HSE06. The band gap in HSE06 is 3.70 eV, and without phonons nothing is absorbed between the two.", "The transition across r²SCAN+rVV10's least direct gap, at the zone-boundary point k = (0.5, 0, −0.5), is forbidden or nearly so: its Kane energy 2|p|²/m is under 0.01 eV. The first transition at that point whose mean Kane energy is 1 eV or more lies 0.37 eV higher.", "Some polarisation reaches 1 per μm at 3.94 eV, and at 4.10 eV all of them do, a spread of 0.16 eV. The first polarisation lies along b and the last at 29° from c, 90° apart.", "Up to 11 eV, the mean ε₂, smoothed by 0.1 eV, has peaks of 3.1 at 4.4 eV, 4.2 at 5.9 eV, 3.6 at 6.7 eV and 3.0 at 9.5 eV."]}, "run_times": {"this_property": ["HSE06 single point with band energies (12 atoms, 12 k-points, bands at 4 k-points): 20 s on 16 vCPUs (Intel Xeon).", "r²SCAN+rVV10 single point with independent-particle optics (12 atoms, 36 k-points, 18-point k-mesh for the optics, 129 bands, k·p interpolation between the k-points): 89 s on 4 vCPUs (Intel Xeon).", "r²SCAN+rVV10 single point with independent-particle optics (12 atoms, 36 k-points, 1 k-point for the optics, 31 empty bands): 41 s on 4 vCPUs (Intel Xeon).", "Together these used 14 vCPU-minutes."]}}